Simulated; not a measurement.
{"formula": "NaPbNpCl6", "space_group": "P-31c", "property": "relaxed structure and formation energy", "method": {"name": "r²SCAN+rVV10", "program": "dft", "known_error": "On compounds of Pa to Cm in our tests, with or without rVV10, it missed over 50 measured formation enthalpies by 0.07 to 0.08 eV per atom and 147 volumes by 2.2% on average."}, "notes": ["A learned potential took the relaxation's first steps, and DFT finished it. No distortion of lower symmetry was looked for, except any that an order of spins or orbitals brings, so the crystal may be unstable against one.", "The values with spin–orbit coupling rest on a further run, with no atom moved and the spins started along c. All the others leave it out. With Pa to Cm we haven't tested the coupling's effect on the formation energy against measurement, and it can differ much between functionals and between programs.", "The hull is built from a list of measured and predicted phases of these elements, in the same method. Most of those were relaxed by a learned potential and then loosely by DFT, which in a few left the potential's cell as it was.", "In our tests the cohesive energies of Th to Cm missed by up to 1 eV per atom.", "Without spin–orbit coupling, which lowers free atoms of Tl, Pb, Bi and Po, the cohesive energy is too high.", "The formation energy is relative to bcc Na, fcc Pb, α-Np and Cl₂ molecules.", "Our list of phases has no other structure of this formula, so none was compared.", "A partly filled 5f shell has several states in r²SCAN, and a calculation can end in one that is up to 0.1 eV per atom above the lowest, with another gap and another ranking of the magnetic orders.", "The moments on neptunium are the spins alone, without the orbital moment, which opposes the spin and is usually as large or larger. The real moments on neptunium, and their order, may be quite different, or they may vanish.", "Neptunium has no stable isotope, so this crystal is radioactive.", "Its gap is called direct or indirect in the zone of the magnetic cell, which is twice as large as the crystal's primitive cell and folds its bands. r²SCAN puts the filled 5f levels of neptunium too high and the empty ones too low, so the real gap may be much wider than r²SCAN's, as it was by 1.5 to 2 eV in our tests of three dioxides.", "With spin–orbit coupling a gap in r²SCAN+rVV10 is usually too narrow, so it needn't be nearer the real one than the gap without.", "r²SCAN+rVV10 can choose the wrong magnetic order, or give one to a crystal that really has none."], "caution": "Some of these results are doubtful; see the notes after them.", "values": {"formation_energy_eV_per_atom": -2.005, "energy_above_hull_meV_per_atom": 86, "cohesive_energy_eV_per_atom": 3.9, "band_gap_eV": 1.88, "gap_is_direct": false, "least_direct_gap_eV": 1.9, "density_g_per_cm3": 4.27, "volume_Å3_per_atom": 29.37, "magnetic_order": "antiferromagnetic", "kind_of_order_is_decided_in_this_method": true, "net_moment_μB_per_formula_unit": 0.0, "formation_energy_with_spin_orbit_eV_per_atom": -1.922, "band_gap_with_spin_orbit_eV": 1.21, "dimensions_of_bonding": 3, "is_polar": false, "nearest_neighbours_Å": {"Np–Cl": 2.75, "Na–Cl": 2.83, "Pb–Cl": 2.89}, "neighbours": {"Na": "6 Cl at 2.83 Å [NaCl₆ octahedron, angles 84 to 96°]", "Pb": "6 Cl at 2.89 Å [PbCl₆ octahedron, angles 82 to 95°]", "Np": "6 Cl at 2.75 Å [NpCl₆ octahedron, angles 86 to 93°]", "Cl": "1 Np at 2.75 Å, 1 Na at 2.83 Å and 1 Pb at 2.89 Å"}, "lowest_mixture_of_other_formulas": [{"formula": "NpCl3", "space_group": "P6_3/m", "share_of_atoms": 0.444, "formation_energy_eV_per_atom": -2.533, "structure_is_from": "the Materials Project"}, {"formula": "PbCl2", "space_group": "Pnma", "share_of_atoms": 0.333, "formation_energy_eV_per_atom": -1.464, "structure_is_from": "the Materials Project"}, {"formula": "NaCl", "space_group": "Fm-3m", "share_of_atoms": 0.222, "formation_energy_eV_per_atom": -2.147, "structure_is_from": "the Materials Project"}], "energy_above_that_mixture_meV_per_atom": 86}, "structure": {"cell": {"a": 7.2, "c": 11.774}, "sites": [["Na", "2b", 0, 0, 0], ["Pb", "2c", "1/3", "2/3", 0.25], ["Np", "2d", "2/3", "1/3", 0.25], ["Cl", "12i", 0.0151, 0.3452, 0.6227]], "relaxed_in": "r²SCAN+rVV10", "before_relaxation": {"source": "a calculated one from the Alexandria database", "space_group": "P-31c", "cell": {"a": 7.281, "c": 12.304}, "sites": [["Na", "2b", 0, 0, 0], ["Pb", "2c", "1/3", "2/3", 0.25], ["Np", "2d", "2/3", "1/3", 0.25], ["Cl", "12i", 0.0189, 0.3516, 0.6273]]}}, "notes_on_the_results": {"notes": ["Through its 6 Cl, Na shares corners with 6 Pb and 6 Np. Through its 6 Cl, Pb shares edges with 3 Np, and corners with 6 Na. Through its 6 Cl, Np shares edges with 3 Pb, and corners with 6 Na.", "In its magnetic order, a distortion strains the crystal by up to 0.5% and shifts atoms by up to 0.02 Å, which is averaged out in the structure that is given.", "Its band edges weren't searched for again with spin–orbit coupling, so its gap with that may be too wide."]}, "run_times": {"relaxation_and_ground_state": ["The learned potential PET-OMat, first guess at the structure, which DFT may not use (18 atoms): 12 s on 4 vCPUs (AMD EPYC).", "r²SCAN+rVV10 single point, 3 runs (18 atoms, 32 k-points, spin-polarised): from 2.2 min to 3.2 min (both of those: light settings) on 4 vCPUs (Intel Xeon), summing to 8.5 min.", "r²SCAN+rVV10 single point, 6 runs (spin-polarised): from 70 s (36 atoms, 16 k-points, light settings) to 5.1 min (36 atoms, 45 k-points) on 16 vCPUs (Intel Xeon), summing to 17 min.", "r²SCAN+rVV10 relaxation, 3 runs (spin-polarised): from 3.6 min (18 atoms, 75 k-points, 7 steps) to 16 min (36 atoms, 8 k-points, 6 steps) on 16 vCPUs (Intel Xeon), summing to 29 min.", "r²SCAN+rVV10 relaxation, with its SCF unconverged (36 atoms, 8 k-points, spin-polarised): 3.3 min on 16 vCPUs (Intel Xeon).", "r²SCAN+rVV10 single point with band energies, 3 runs (36 atoms, spin-polarised): from 2.1 min (8 k-points, bands at 11 k-points) to 8.9 min (45 k-points, bands at 58 k-points) on 16 vCPUs (Intel Xeon), summing to 16 min.", "r²SCAN+rVV10+SOC single point with band energies (36 atoms, 8 k-points, bands at 11 k-points): 17 min on 16 vCPUs (Intel Xeon).", "Together these used 22 vCPU-hours."]}}